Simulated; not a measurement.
{"formula": "CdThV2O8", "space_group": "I-4m2", "property": "Bader charges", "method": {"name": "r²SCAN, with Bader's analysis of the density", "program": "our DFT code", "known_error": "In our tests on over 100 crystals, our DFT code's and VASP's mean charges of an element differed by 0.01 e in the median, and by about 0.3 e at most, in perchlorates, where our DFT code's match a calculation with all the electrons."}, "notes": ["A Bader charge is not an oxidation state: in a salt it's usually smaller, and in an alloy it also counts how the atoms share the space.", "Our own script averages the atoms' charges, and gives any maximum of the density on a bond between two like atoms of a non-metal or metalloid to those atoms.", "The values leave out spin–orbit coupling.", "The remaining notes are on the crystal's structure and ground state.", "In our tests on thirteen oxides of pentavalent V, the gap in r²SCAN was from 13% narrower than the measured one to 30% wider, and more often wider."], "structure": {"cell": {"a": 7.204, "c": 6.465}, "sites": [["Cd", "2a", 0, 0, 0], ["Th", "2c", 0, 0.5, 0.25], ["V", "2b", 0, 0, 0.5], ["V", "2d", 0, 0.5, 0.75], ["O", "8i", 0.1859, 0, 0.6632], ["O", "8i", 0.3183, 0, 0.0785]], "relaxed_in": "r²SCAN", "starting_structure": "a calculated one, made by putting other elements into a structure from the Materials Project or the Crystallography Open Database and relaxing it with the learned potential PET-OMat"}, "values": {"mean_charges_e": {"Cd": 1.47, "Th": 2.88, "V": 2.27, "O": -1.11}, "mean_basin_volumes_Å3": {"Cd": 14.0, "Th": 16.9, "V": 7.5, "O": 15.2}}, "ground_state": {"method": "r²SCAN", "program": "our DFT code", "energy_above_hull_meV_per_atom": 0, "magnetic_order": "none"}, "run_times": {"this_property": ["Our DFT code, r²SCAN single point with Bader charges (12 atoms, 6×6×6 k-mesh): 20 s on 4 vCPUs (Intel Xeon)."]}}